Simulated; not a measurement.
{"material": "amorphous SiO₂/largely crystalline HfO₂ with an oxide layer of 50% Be and 50% Ho, at 10.9×10¹⁴ cations/cm²", "family": "thinner and thicker dipole layers between amorphous silica and largely crystalline hafnia", "design": {"dopant": "Ho", "codopant": "Be", "share": 50, "cations": 12}, "added_cations_1e14_per_cm2": {"Be": 5.44, "Ho": 5.44}, "method": "Learned potentials made this structure. NEP89 quenched the two films, and PET-MAD relaxed them, and then, with every mass set to 25 u, melted the middle of the stack at 5000 K, held it at 3200 K for 4.5 ps, cooled it to 1400 K in 9 ps and then to 100 K, and relaxed it. r²SCAN in our DFT code at 500 eV (PAW, Γ point, dipole correction) then relaxed it for up to 12 steps, towards 0.12 eV/Å. Atoms tagged 0 stayed where the potentials put them, and those tagged 2 moved as one body. The undoped stacks' and crystalline oxides' values were calculated beforehand in our DFT code, with the same PAW files. A threshold shift is the vacuum step of a blank, which is the same stack with a layer of HfO₂, less this stack's. The learned potential is poor for open 4f shells, so it melted Y in place of Ho, and only the DFT relaxation tells the two apart. There Ho is trivalent, with its 4f electrons held in the core, so their levels are left out of the gap. The blank's layer has as many cations as this one. What HSE06 adds to the blank is taken from a blank with eight. No cell was tested for whether bonds still join the silica to the hafnia.", "check_against_measurements": "At this dose the method failed its check. With La, Al and Y, mean shifts from the blank were 0.37 V off, where predicting no shift gives 0.29, though the three came out in the measured order. From the stack with no layer, which wasn't the check's zero, they were 0.20 V off. The measured values were interpolated or scaled from other doses, and the other elements and quantities are unchecked at this one. No measured shift was compared for Be. No measured shift was compared for Ho.", "limits": "There is no silicon channel, gate metal or fixed charge, and the layer was put at the interface by hand. The potentials have no explicit long-range electrostatics. PET-MAD's energies favour large dipoles more than r²SCAN's do, so it probably exaggerates differences between layers. The slab's free faces can set its gap. The melt's height is fixed by an assumed volume for each oxide, which the added thickness mostly repeats.", "note": "This is one small glass. Its step scatters from glass to glass by 0.6 to 1.2 V, depending on the layer, so only the mean of many is a prediction. A state's shares are as our DFT code divides it among the atoms, and another division would give other shares.", "caution": "Some of these results are doubtful; see the notes after them.", "zero_of_the_shifts": "The blank only adds HfO₂ to HfO₂, which should shift nothing, yet its vacuum step lies 0.41 ± 0.05 V from that of the stack with no layer, for an unknown cause. So the zero of these shifts is unsure by about that much, and those from the blank were mostly more negative than the measured ones. This layer's mean shift is negative from the blank and positive from the stack with no layer, so the calculation doesn't show which way it moves a threshold.", "threshold_shift_of_all_cells_V": {"mean": -0.375, "standard_error": 0.075, "cells": 128, "mean_from_the_stack_with_no_layer": 0.035}, "r2SCAN": {"vacuum_step_hafnia_less_silica_eV": -2.248, "slab_gap_eV": 3.37, "highest_filled_state_shares": {"Si": 0.02, "O": 0.95, "Hf": 0.0, "Ho": 0.01, "Be": 0.02}, "lowest_empty_state_shares": {"Si": 0.0, "O": 0.46, "Hf": 0.54, "Ho": 0.0, "Be": 0.0}, "threshold_shift_V": 0.451, "largest_force_left_eV_per_angstrom": 1.379, "dopants": {"Be": {"effective_coordination_number": 3.26, "oxygen_bond_angstrom": 1.582, "share_of_its_oxygens_on_Si": 0.53, "share_of_its_oxygens_on_Hf": 0.2}, "Ho": {"effective_coordination_number": 5.16, "oxygen_bond_angstrom": 2.254, "share_of_its_oxygens_on_Si": 0.58, "share_of_its_oxygens_on_Hf": 0.38}}, "Si_O_Si_bridges": 39, "oxygens_on_one_Si": 18, "O_O_bonds": 0}, "structure_from_the_learned_potentials": {"cell_angstrom": [10.5, 10.5, 30.0], "elements": "Si O Si O O O O Si Si Si O Si Si O O O O O Si O O O Si Si O O Si O O Si Si O Si O O O O O Si O O Si O O O O O Si Si O O O O Si Si O O O O O O Si Si O O O O Si O Si O O O Hf Hf O Hf Hf O Hf Hf O O O O O O O O O Hf Hf Hf O O O O O O O Hf Hf Hf Hf O O O O Hf O O O Hf O O Hf O O O O O Hf O O O O O Hf O O O O Hf O Hf Hf Hf Hf O O O O O Hf O Ho Be O O Ho O Be Ho O Be O O Be O Ho O O O O Ho O O Ho Be Be O", "tags": "111110010000110110011101010101100001001110000101001011000001110010111011222111211211211111222111121211121212111112122212112122121112111112111221111111111111111111111111111", "positions_angstrom": [[7.181, 6.651, 10.332], [9.132, 0.782, 12.406], [8.709, 2.849, 16.59], [2.342, 0.354, 15.42], [7.465, 0.19, 10.483], [4.228, 0.771, 6.386], [3.615, 0.023, 8.74], [9.901, 5.76, 10.264], [8.544, 1.323, 6.501], [1.654, 8.799, 7.006], [7.317, 7.693, 6.483], [6.32, 3.353, 6.538], [8.452, 4.853, 14.269], [6.776, 3.085, 10.729], [10.498, 6.438, 8.927], [9.436, 4.228, 10.105], [1.403, 3.741, 9.438], [3.289, 8.769, 6.837], [4.272, 9.977, 7.355], [6.341, 8.009, 10.662], [0.986, 0.597, 12.895], [0.29, 8.954, 11.625], [1.027, 1.058, 6.217], [5.644, 3.017, 9.553], [3.034, 5.487, 8.402], [4.566, 1.945, 10.112], [7.544, 6.204, 7.125], [0.723, 5.807, 11.191], [8.376, 9.32, 8.366], [3.811, 0.832, 11.039], [6.639, 4.091, 12.02], [3.107, 3.1, 7.512], [0.102, 6.146, 7.347], [7.594, 2.522, 5.953], [7.888, 10.376, 6.086], [6.449, 0.897, 12.897], [9.104, 5.886, 6.818], [1.35, 9.315, 8.547], [0.721, 5.972, 14.515], [10.024, 0.401, 10.103], [1.626, 2.883, 14.631], [2.081, 4.222, 8.047], [1.308, 1.248, 7.822], [0.946, 4.78, 7.04], [2.177, 1.953, 5.439], [4.835, 1.496, 15.093], [8.712, 1.345, 8.146], [4.794, 8.213, 11.111], [7.343, 9.203, 7.086], [6.665, 4.953, 6.545], [5.408, 3.791, 13.017], [1.139, 9.95, 5.959], [3.818, 1.392, 12.577], [3.856, 5.534, 9.812], [8.544, 0.18, 9.27], [5.803, 9.532, 7.478], [6.145, 2.661, 8.016], [0.892, 7.412, 6.697], [7.179, 6.339, 8.704], [8.726, 6.749, 10.795], [8.077, 4.055, 12.882], [7.602, 0.13, 12.147], [2.012, 0.276, 8.934], [4.918, 3.121, 5.701], [4.016, 7.151, 10.086], [10.025, 1.533, 5.857], [2.199, 0.746, 10.491], [10.487, 10.496, 11.69], [5.071, 4.534, 9.448], [3.613, 2.255, 6.212], [6.504, 5.579, 11.351], [4.431, 9.803, 11.022], [1.996, 9.672, 22.712], [9.002, 8.0, 23.843], [0.263, 5.564, 22.234], [0.339, 6.16, 20.189], [9.025, 2.689, 21.641], [8.74, 8.179, 14.222], [9.011, 4.574, 22.74], [3.628, 5.57, 17.976], [5.605, 7.689, 20.006], [7.252, 6.755, 23.97], [7.419, 2.899, 17.594], [7.386, 1.181, 21.415], [5.5, 1.608, 23.417], [7.526, 8.839, 15.733], [7.438, 8.697, 20.144], [4.152, 10.076, 17.258], [9.002, 0.34, 19.045], [5.399, 4.498, 18.536], [3.743, 0.272, 23.25], [7.244, 0.272, 23.261], [5.499, 8.008, 23.836], [2.418, 9.648, 19.694], [3.751, 3.68, 21.153], [9.148, 1.422, 15.983], [1.908, 1.709, 19.6], [3.754, 9.194, 24.553], [5.134, 9.617, 19.758], [9.002, 1.604, 23.433], [0.478, 0.114, 19.56], [0.078, 4.391, 19.012], [3.776, 0.633, 19.084], [3.762, 5.567, 22.233], [3.771, 6.498, 20.246], [2.001, 1.608, 23.415], [7.135, 6.15, 20.252], [1.991, 7.101, 22.036], [5.676, 8.808, 16.706], [3.74, 1.152, 21.416], [0.123, 8.703, 20.211], [5.535, 1.71, 19.63], [2.072, 2.6, 21.562], [5.513, 4.581, 22.73], [8.905, 5.53, 18.609], [0.241, 0.27, 23.26], [5.493, 7.1, 22.03], [3.752, 6.753, 23.973], [10.068, 9.202, 15.4], [0.248, 9.19, 24.561], [2.333, 8.866, 13.919], [7.024, 0.145, 19.572], [7.242, 9.193, 24.561], [2.426, 7.326, 18.092], [2.011, 4.578, 22.731], [0.253, 6.749, 23.98], [7.143, 3.694, 21.116], [7.267, 5.564, 22.232], [0.372, 3.727, 21.087], [3.972, 4.731, 16.251], [9.026, 3.128, 19.642], [5.501, 9.673, 22.701], [7.331, 4.313, 19.123], [0.641, 10.48, 17.554], [8.934, 9.96, 16.954], [9.024, 7.424, 19.706], [5.408, 2.596, 21.589], [1.998, 8.004, 23.841], [2.008, 4.477, 18.477], [6.904, 10.335, 17.606], [0.118, 1.179, 21.41], [9.005, 7.097, 22.035], [8.996, 9.668, 22.715], [1.951, 7.717, 19.975], [3.141, 4.892, 11.146], [1.714, 7.482, 12.201], [3.826, 8.348, 13.93], [3.552, 1.901, 17.38], [9.184, 8.258, 17.981], [1.648, 8.678, 16.234], [10.096, 4.715, 14.359], [3.795, 0.696, 16.067], [1.471, 2.068, 16.619], [8.001, 3.802, 15.435], [5.141, 1.333, 13.553], [4.181, 7.766, 12.536], [7.862, 9.142, 12.754], [1.635, 4.515, 10.96], [10.126, 3.424, 17.205], [5.287, 3.082, 16.612], [5.374, 7.3, 18.034], [4.552, 8.316, 15.23], [10.457, 7.136, 13.634], [1.018, 6.552, 15.958], [3.207, 3.761, 13.296], [2.06, 5.638, 13.655], [7.922, 6.33, 14.419], [10.387, 2.532, 13.413], [0.147, 3.328, 10.285], [1.973, 10.413, 13.953], [0.902, 3.279, 11.722]]}, "structure_after_r2SCAN": {"cell_angstrom": [10.5, 10.5, 30.0], "elements": "Si O Si O O O O Si Si Si O Si Si O O O O O Si O O O Si Si O O Si O O Si Si O Si O O O O O Si O O Si O O O O O Si Si O O O O Si Si O O O O O O Si Si O O O O Si O Si O O O Hf Hf O Hf Hf O Hf Hf O O O O O O O O O Hf Hf Hf O O O O O O O Hf Hf Hf Hf O O O O Hf O O O Hf O O Hf O O O O O Hf O O O O O Hf O O O O Hf O Hf Hf Hf Hf O O O O O Hf O Ho Be O O Ho O Be Ho O Be O O Be O Ho O O O O Ho O O Ho Be Be O", "tags": "111110010000110110011101010101100001001110000101001011000001110010111011222111211211211111222111121211121212111112122212112122121112111112111221111111111111111111111111111", "positions_angstrom": [[7.177, 6.654, 10.314], [9.053, 0.926, 12.359], [8.767, 3.007, 16.268], [2.491, 0.583, 15.162], [7.39, 0.331, 10.369], [4.228, 0.771, 6.386], [3.615, 0.023, 8.74], [9.877, 5.779, 10.25], [8.544, 1.323, 6.501], [1.654, 8.799, 7.006], [7.317, 7.693, 6.483], [6.32, 3.353, 6.538], [8.485, 5.036, 14.083], [6.794, 3.088, 10.693], [10.498, 6.438, 8.927], [9.362, 4.289, 9.986], [1.395, 3.748, 9.427], [3.289, 8.769, 6.837], [4.272, 9.977, 7.355], [6.323, 7.999, 10.608], [0.969, 0.722, 12.78], [-0.113, 8.994, 11.918], [1.027, 1.058, 6.217], [5.632, 2.997, 9.55], [3.034, 5.487, 8.402], [4.568, 1.926, 10.156], [7.544, 6.204, 7.125], [0.696, 5.823, 11.194], [8.376, 9.32, 8.366], [3.786, 0.788, 11.016], [6.698, 4.086, 11.975], [3.107, 3.1, 7.512], [0.102, 6.146, 7.347], [7.594, 2.522, 5.953], [7.888, 10.376, 6.086], [6.396, 1.132, 12.704], [9.104, 5.886, 6.818], [1.35, 9.315, 8.547], [0.696, 6.093, 14.49], [10.002, 0.337, 10.106], [1.755, 3.142, 14.471], [2.081, 4.222, 8.047], [1.308, 1.248, 7.822], [0.946, 4.78, 7.04], [2.177, 1.953, 5.439], [4.992, 1.576, 14.89], [8.712, 1.345, 8.146], [4.767, 8.179, 11.004], [7.343, 9.203, 7.086], [6.665, 4.953, 6.545], [5.535, 3.785, 13.064], [1.139, 9.95, 5.959], [3.704, 1.213, 12.59], [3.826, 5.516, 9.821], [8.544, 0.18, 9.27], [5.803, 9.532, 7.478], [6.145, 2.661, 8.016], [0.892, 7.412, 6.697], [7.179, 6.339, 8.704], [8.716, 6.781, 10.804], [8.165, 4.091, 12.782], [7.522, 0.307, 12.012], [2.012, 0.276, 8.934], [4.918, 3.121, 5.701], [4.031, 7.139, 9.959], [10.025, 1.533, 5.857], [2.184, 0.702, 10.489], [10.378, 10.585, 11.725], [5.034, 4.498, 9.481], [3.613, 2.255, 6.212], [6.511, 5.579, 11.339], [4.42, 9.77, 10.975], [2.134, 9.882, 22.23], [9.14, 8.211, 23.36], [0.401, 5.774, 21.752], [0.504, 6.358, 19.694], [9.161, 2.902, 21.163], [8.83, 8.364, 13.796], [9.15, 4.785, 22.257], [3.732, 5.704, 17.381], [5.745, 7.884, 19.526], [7.391, 6.966, 23.488], [7.523, 2.898, 17.325], [7.542, 1.397, 20.951], [5.638, 1.819, 22.934], [7.647, 9.022, 15.355], [7.582, 8.886, 19.645], [4.267, 10.231, 16.926], [9.121, 0.554, 18.61], [5.531, 4.714, 17.933], [3.881, 0.483, 22.767], [7.382, 0.483, 22.779], [5.638, 8.219, 23.354], [2.532, 9.836, 19.239], [3.884, 3.883, 20.674], [9.126, 1.662, 15.472], [2.01, 1.916, 19.107], [3.893, 9.405, 24.07], [5.28, 9.809, 19.356], [9.141, 1.815, 22.95], [0.592, 0.3, 19.11], [0.215, 4.611, 18.518], [3.925, 0.826, 18.682], [3.901, 5.778, 21.75], [3.912, 6.669, 19.775], [2.14, 1.819, 22.932], [7.256, 6.34, 19.777], [2.129, 7.312, 21.553], [5.793, 9.011, 16.29], [3.85, 1.352, 20.943], [0.264, 8.882, 19.734], [5.672, 1.914, 19.223], [2.2, 2.811, 21.079], [5.651, 4.792, 22.247], [9.024, 5.728, 18.12], [0.38, 0.481, 22.777], [5.631, 7.311, 21.548], [3.89, 6.964, 23.491], [10.146, 9.437, 14.978], [0.386, 9.401, 24.079], [2.387, 9.059, 13.693], [7.162, 0.36, 19.114], [7.38, 9.404, 24.079], [2.666, 7.515, 17.619], [2.15, 4.789, 22.249], [0.391, 6.96, 23.497], [7.268, 3.905, 20.64], [7.406, 5.775, 21.75], [0.52, 3.94, 20.614], [4.059, 4.801, 15.604], [9.169, 3.394, 19.199], [5.64, 9.884, 22.218], [7.453, 4.524, 18.651], [0.717, 10.718, 17.119], [9.02, 10.182, 16.49], [9.176, 7.631, 19.21], [5.542, 2.806, 21.117], [2.137, 8.214, 23.359], [2.164, 4.614, 17.9], [7.004, 10.575, 17.168], [0.254, 1.388, 20.938], [9.143, 7.308, 21.552], [9.134, 9.878, 22.233], [2.114, 7.898, 19.479], [3.121, 4.924, 11.192], [1.591, 7.606, 12.117], [3.824, 8.449, 13.674], [3.784, 2.127, 17.048], [9.355, 8.495, 17.522], [1.642, 8.973, 15.856], [10.114, 4.818, 14.285], [3.924, 0.88, 15.813], [1.693, 2.282, 16.404], [7.929, 4.126, 15.344], [5.106, 1.46, 13.367], [4.092, 7.677, 12.383], [7.653, 9.294, 12.536], [1.609, 4.476, 10.986], [10.221, 3.515, 16.83], [5.549, 3.232, 16.117], [5.56, 7.477, 17.58], [4.66, 8.42, 14.894], [10.485, 7.19, 13.544], [0.954, 6.698, 15.919], [3.405, 4.274, 13.616], [2.077, 5.95, 13.637], [7.955, 6.52, 14.077], [10.44, 2.606, 13.369], [0.061, 3.382, 10.193], [2.267, 10.713, 13.62], [0.699, 3.303, 11.604]]}, "notes_on_the_results": {"known_limit": "Where our DFT code holds a lanthanide's 4f shell in the core, it uses pslibrary's PAW files with an added f projector. That projector was set by agreement with VASP, so a repeat in VASP isn't wholly independent. "}, "run_times": ["melt and quench of 2 cells with the learned potential PET-MAD, 64 runs (171 atoms): 2,297 to 5,352 s each on 4 vCPUs (AMD EPYC, Intel Xeon).", "r²SCAN relaxation in our DFT code, 128 runs (171 atoms): 134 to 730 s each on 16 vCPUs (AMD EPYC, Intel Xeon).", "HSE06 single point in our DFT code, 4 runs (171 atoms): 404 to 484 s each on 16 vCPUs (AMD EPYC)."]}